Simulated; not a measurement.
{"formula": "Rb4SrNp3O12", "space_group": "Im-3m", "property": "refractive index and optical absorption", "method": {"name": "r²SCAN by independent particles, moved to HSE06's gap, without excitons, local fields, phonons or spin–orbit coupling", "program": "dft", "known_error": "We have no test on magnets, and in our tests on 54 other crystals with direct gaps over 1.2 eV, it missed the refractive index measured below the gap by 3% on average."}, "notes": ["Spin–orbit coupling, which is left out, splits a partly filled f shell, and may change the gap and this spectrum markedly.", "The onsets share the error of HSE06's gap. We have no test on such magnets, and in our tests on four magnetic dioxides of actinides HSE06 missed the measured gap by 0.3 eV on average.", "The remaining notes are on the crystal's structure and ground state.", "A partly filled 5f shell has several states in r²SCAN, and a calculation can end in one that is up to 0.1 eV per atom above the lowest, with another gap and another ranking of the magnetic orders.", "The ground state's moments on neptunium are the spins alone, without the orbital moments that spin–orbit coupling brings. The real moments on neptunium, and their order, may be quite different, or they may vanish.", "r²SCAN puts the filled 5f levels of neptunium too high and the empty ones too low, so the real gap may be much wider than r²SCAN's, as it was by 1.5 to 2 eV in our tests of three dioxides.", "With spin–orbit coupling a gap in r²SCAN is usually too narrow, so it needn't be nearer the real one than the gap without.", "r²SCAN can choose the wrong magnetic order, or give one to a crystal that really has none."], "caution": "Some of these results are doubtful; see the notes after them.", "values": {"refractive_index_at_long_wavelengths": 2.0, "electronic_permittivity": 4.01, "refractive_index_at_589_nm": 2.06, "abbe_number": 22, "onset_of_direct_absorption_at_1_per_μm_eV": 4.11, "onset_above_band_gap_eV": 0.57, "onset_of_direct_absorption_at_10_per_μm_eV": 4.32, "direct_absorption_at_589_nm_per_μm": 0, "efficiency_of_an_ideal_solar_cell_0.5_μm_thick_by_direct_absorption_percent": 0.0}, "structure": {"cell": {"a": 8.711}, "sites": [["Rb", "8c", 0.25, 0.25, 0.25], ["Sr", "2a", 0, 0, 0], ["Np", "6b", 0, 0.5, 0.5], ["O", "12d", 0.25, 0, 0.5], ["O", "12e", 0.2811, 0, 0]], "relaxed_in": "r²SCAN", "starting_structure": "a calculated one from the Alexandria database"}, "ground_state": {"method": "r²SCAN", "program": "dft", "energy_above_hull_meV_per_atom": 0, "magnetic_order": "antiferromagnetic"}, "notes_on_the_results": {"notes": ["Every transition is moved up by 1.83 eV, which makes the least direct gap 3.55 eV, as in HSE06. That is also its band gap, to within 0.02 eV. The calculated cell, of 40 atoms, is nearly 8 copies of a smaller one, whose bands it folds together, so the least direct gap here may be an indirect gap of that smaller cell.", "The transition across r²SCAN's least direct gap is forbidden or nearly so: its Kane energy 2|p|²/m is under 0.01 eV. The first transition at that point whose mean Kane energy is 1 eV or more lies 0.77 eV higher.", "Direct absorption that is under 1 per μm, but can still matter in a thick piece, begins at the least direct gap of 3.55 eV.", "Up to 11 eV, the mean ε₂, smoothed by 0.1 eV, has peaks of 4.0 at 4.6 eV, 3.4 at 5.2 eV, 3.3 at 7.0 eV and 3.9 at 8.0 eV.", "The shift exceeds the gap that it corrects, so the strength of the absorption near the edge is uncertain. Where that absorption is strong, the index is uncertain too, even at long wavelengths. In a magnet one shift for all transitions is crude, and those within an ion's own shell, which colour many such crystals, are missing. With Np, spin–orbit coupling could lower the edge by anything from almost nothing to about 1.2 eV, and no value from this spectrum is corrected for that. If p, d or f levels of Np form a band edge, spin–orbit coupling mixes them, which can brighten a weak or forbidden transition, though not one that parity forbids. r²SCAN misplaces the f levels of Np, so the transitions from or to them are unreliable.", "The remaining notes are on the crystal's structure and ground state.", "The ground state's band edges weren't searched for again with spin–orbit coupling, so its gap with that may be too wide."]}, "run_times": {"this_property": ["HSE06 single point with band energies, 2 runs (40 atoms, 3×3×3 k-mesh, bands at 3 k-points, spin-polarised): 4.4 to 7.2 min each on 32 vCPUs.", "PBEsol+U single point, 2 runs (40 atoms, 4 k-points, spin-polarised): 23 to 33 s each on 4 vCPUs (Intel Xeon).", "PBEsol+U search for the lowest filling of the orbitals (40 atoms, 4 k-points, spin-polarised, light settings): 33 s on 4 vCPUs (Intel Xeon).", "r²SCAN single point with independent-particle optics, 2 runs (40 atoms, 54 k-points, spin-polarised): 47 s (1 k-point for the optics, 142 empty bands) and 12 min (216 empty bands, k·p interpolation between the k-points) on 16 vCPUs.", "Together these used 9.6 vCPU-hours."]}}